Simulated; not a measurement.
{"formula": "Ba2Sb2S5", "space_group": "Ima2", "property": "relaxed structure and formation energy", "method": {"name": "r²SCAN+rVV10", "program": "dft", "known_error": "On compounds with a large volume per atom in our tests, it missed measured formation enthalpies by 0.06 eV per atom and volumes by 1.7% on average. Its competing phases and elements may have used one too. Put on one zero, their energies agreed within 0.13 meV per atom in nine of ten, but about one magnetic run in fifty ended in another state."}, "notes": ["A learned potential took the relaxation's first steps, and DFT finished it. No distortion of lower symmetry was looked for, except any that an order of spins or orbitals brings, so the crystal may be unstable against one.", "The values with spin–orbit coupling rest on a further run, with no atom moved. All the others leave it out.", "The hull is built from a list of measured and predicted phases of these elements, in the same method. Most of those were relaxed by a learned potential and then loosely by DFT, which in a few left the potential's cell as it was.", "A label such as Sb1 counts that element's sites, in the structure's order.", "The formation energy is relative to bcc Ba, rhombohedral Sb and orthorhombic S₈.", "Our list of phases has no other structure of this formula, so none was compared.", "Without spin–orbit coupling, a narrow gap in r²SCAN+rVV10 of a compound of Sb, Te, Hg or Tl can be too wide as well as too narrow.", "With spin–orbit coupling a gap in r²SCAN+rVV10 is usually too narrow, so it needn't be nearer the real one than the gap without."], "structure": {"cell": {"a": 18.1, "b": 7.8, "c": 7.593}, "sites": [["Ba", "8c", 0.1098, 0.0139, 0], ["Sb", "4a", 0, 0, 0.4924], ["Sb", "4b", 0.25, 0.5124, 0.0779], ["S", "4b", 0.25, 0.7024, 0.4647], ["S", "8c", 0.0198, 0.7242, 0.2134], ["S", "8c", 0.1468, 0.1036, 0.4045]], "relaxed_in": "r²SCAN+rVV10", "before_relaxation": {"source": "a calculated one from the Alexandria database", "space_group": "Ima2", "cell": {"a": 18.568, "b": 7.777, "c": 7.777}, "sites": [["Ba", "8c", 0.1097, 0.0123, 0], ["Sb", "4a", 0, 0, 0.4922], ["Sb", "4b", 0.25, 0.5193, 0.0593], ["S", "4b", 0.25, 0.6955, 0.433], ["S", "8c", 0.0181, 0.7276, 0.2121], ["S", "8c", 0.1451, 0.1011, 0.3978]]}}, "values": {"formation_energy_eV_per_atom": -1.25, "energy_above_hull_meV_per_atom": 104, "cohesive_energy_eV_per_atom": 4.07, "band_gap_eV": 1.14, "gap_is_direct": false, "least_direct_gap_eV": 1.18, "density_g_per_cm3": 4.2, "volume_Å3_per_atom": 29.78, "magnetic_order": "none", "formation_energy_with_spin_orbit_eV_per_atom": -1.245, "band_gap_with_spin_orbit_eV": 0.98, "least_direct_gap_with_spin_orbit_eV": 0.98, "dimensions_of_bonding": 3, "is_polar": true, "nearest_neighbours_Å": {"Sb–S": 2.38, "Ba–S": 3.06}, "neighbours": {"Ba": "7 S at 3.06 to 3.59 Å", "Sb1": "6 S (2 at 2.45, 2 at 2.86 and 2 at 3.04 Å, the nearest two 94° apart)", "Sb2": "4 S (1 at 2.38, 2 at 2.46 and 1 at 3.29 Å) [SbS₃ trigonal pyramid]", "S1": "2 Sb at 2.38 and 3.29 Å and 2 Ba at 3.06 Å", "S2": "2 Sb at 2.45 and 3.04 Å and 4 Ba at 3.22 to 3.59 Å", "S3": "2 Sb at 2.46 and 2.86 Å (119° apart) and 2 Ba at 3.14 and 3.22 Å"}, "shortest_distances_of_other_pairs_Å": {"Ba–Ba": 3.98}, "lowest_mixture_of_other_formulas": [{"formula": "Ba8Sb6S17", "space_group": "P2/c", "share_of_atoms": 0.689, "formation_energy_eV_per_atom": -1.506, "structure_is_from": "the Materials Project"}, {"formula": "BaSb2S4", "space_group": "P2_1/c", "share_of_atoms": 0.311, "formation_energy_eV_per_atom": -1.015, "structure_is_from": "the Materials Project"}], "energy_above_that_mixture_meV_per_atom": 104}, "notes_on_the_results": {"notes": ["Through its 7 S, Ba shares faces with 1 Ba and 2 Sb, edges with 2 Ba and 2 Sb, and corners with 7 Ba and 4 Sb. Through its 6 S, Sb1 shares faces with 4 Ba, edges with 4 Ba, and corners with 6 Sb (Sb–S–Sb 119 to 165°). Through its 4 S, Sb2 shares corners with 8 Ba and 4 Sb (Sb–S–Sb 119 to 138°).", "No moments survive from a start with parallel spins.", "The band gap is indirect, from Γ to the zone-boundary point k = (1, 0, 0). The least direct gap lies at Γ. Here k is in the reciprocal axes of the conventional cell."]}, "run_times": {"relaxation_and_ground_state": ["The learned potential PET-MAD, first guess at the structure, which DFT may not use (18 atoms): 16 s on 4 vCPUs (AMD EPYC).", "r²SCAN+rVV10 single point, 2 runs (18 atoms): 13 s (3×3×3 k-mesh, spin-polarised) and 13 s (75 k-points) on 16 vCPUs (AMD EPYC).", "r²SCAN+rVV10 single point (18 atoms, 16 k-points): 12 s on 4 vCPUs (AMD EPYC).", "r²SCAN+rVV10 relaxation (18 atoms, 3×3×3 k-mesh, 8 steps): 27 s on 16 vCPUs (AMD EPYC).", "r²SCAN+rVV10 single point with band energies, 2 runs (18 atoms, 3×3×3 k-mesh): 15 s (bands at 18 k-points) and 27 s (bands at 46 k-points) on 16 vCPUs (AMD EPYC).", "r²SCAN+rVV10+SOC single point with band energies, 2 runs (18 atoms, 16 k-points): 22 s (bands at 8 k-points) and 37 s (with a search for the band edges over many further k-points) on 16 vCPUs (AMD EPYC).", "Together these used 43 vCPU-minutes."]}}